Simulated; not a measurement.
{"formula": "Li3CrV2Se6", "space_group": "C2/m", "property": "relaxed structure and formation energy", "method": {"name": "r²SCAN", "program": "dft", "known_error": "On magnetic metals in our tests, it missed measured formation enthalpies by 0.08 eV per atom and volumes by 2% on average. Its competing phases and elements may have used any of our builds. Put on one zero, their energies agreed within 0.13 meV per atom in nine of ten, but about one magnetic run in fifty ended in another state."}, "notes": ["A learned potential took the relaxation's first steps, and DFT finished it. No distortion of lower symmetry was looked for, except any that an order of spins or orbitals brings, so the crystal may be unstable against one.", "In our tests the cohesive energies of 22 transition metals missed by 0.4 eV per atom on average, and a compound carries its elements' errors in proportion.", "A label such as Li1 counts that element's sites, in the structure's order.", "The formation energy is relative to bcc Li, antiferromagnetic bcc Cr, bcc V and trigonal Se.", "Our list of phases has no other structure of this formula, so none was compared.", "Without a U, r²SCAN can turn an insulating sulfide or selenide with moments into a metal, as r²SCAN did GaV₄S₈ in our tests, though most such metals had no gap in HSE06 either.", "r²SCAN can give a metal moments that are too large, or that the real one lacks, and can choose the wrong order."], "caution": "Some of these results are doubtful; see the notes after them.", "values": {"formation_energy_eV_per_atom": -1.131, "energy_above_hull_meV_per_atom": 23, "cohesive_energy_eV_per_atom": 3.86, "band_gap_eV": 0.0, "states_at_fermi_level_per_eV_per_atom": 0.26, "unenhanced_sommerfeld_coefficient_mJ_per_K2_per_mol_of_atoms": 0.61, "density_g_per_cm3": 4.83, "volume_Å3_per_atom": 18.58, "magnetic_order": "ferromagnetic", "kind_of_order_is_decided_in_this_method": false, "net_moment_μB_per_formula_unit": 7.0, "dimensions_of_bonding": 3, "is_polar": false, "nearest_neighbours_Å": {"V–Se": 2.51, "Cr–Se": 2.54, "Li–Se": 2.69}, "neighbours": {"Li1": "6 Se (4 at 2.75 and 2 at 2.76 Å) [LiSe₆ octahedron, angles 83 to 97°]", "Li2": "6 Se (2 at 2.69, 2 at 2.74 and 2 at 2.75 Å) [LiSe₆ octahedron, angles 83 to 100°]", "Cr": "6 Se (4 at 2.54 and 2 at 2.57 Å) [CrSe₆ octahedron]", "V": "6 Se (2 at 2.51, 2 at 2.60 and 2 at 2.64 Å) [VSe₆ octahedron, angles 83 to 96°]", "Se1": "2 V at 2.51 Å, 1 Cr at 2.57 Å and 3 Li (2 at 2.75 and 1 at 2.76 Å)", "Se2": "1 Cr at 2.54 Å, 2 V at 2.60 and 2.64 Å and 3 Li (1 at 2.69, 1 at 2.74 and 1 at 2.75 Å)"}, "shortest_distances_of_other_pairs_Å": {"V–V": 3.37, "Li–Li": 3.56, "Cr–V": 3.63, "Li–V": 3.73, "Li–Cr": 3.81}, "lowest_mixture_of_other_formulas": [{"formula": "LiVSe2", "space_group": "P-3m1", "share_of_atoms": 0.667, "formation_energy_eV_per_atom": -1.172, "structure_is_from": "the Materials Project"}, {"formula": "LiCrSe2", "space_group": "P-3m1", "share_of_atoms": 0.333, "formation_energy_eV_per_atom": -1.118, "structure_is_by_analogy": true}], "energy_above_that_mixture_meV_per_atom": 23}, "structure": {"cell": {"a": 6.44, "b": 10.986, "c": 6.661, "beta": 108.85}, "sites": [["Li", "2a", 0, 0, 0], ["Li", "4g", 0, 0.3241, 0], ["Cr", "2d", 0, 0.5, 0.5], ["V", "4h", 0, 0.1535, 0.5], ["Se", "4i", 0.2533, 0, 0.7358], ["Se", "8j", 0.2369, 0.3334, 0.7241]], "relaxed_in": "r²SCAN", "before_relaxation": {"source": "a calculated one from the Alexandria database", "space_group": "C2/m", "cell": {"a": 6.486, "b": 10.992, "c": 6.643, "beta": 108.68}, "sites": [["Li", "2a", 0, 0, 0], ["Li", "4g", 0, 0.3225, 0], ["Cr", "2d", 0, 0.5, 0.5], ["V", "4h", 0, 0.1516, 0.5], ["Se", "4i", 0.2546, 0, 0.7377], ["Se", "8j", 0.2366, 0.3327, 0.722]]}}, "notes_on_the_results": {"notes": ["The hull is built from a list of measured and predicted phases of these elements, in the same method. Most of those were relaxed by a learned potential and then loosely by DFT, which in a few left the potential's cell as it was. Where a further search of such a phase's structure and magnetic order ended lower and lowers the hull, that result counts.", "The states at the Fermi level are averaged over about 0.1 eV. Its bands overlap so little that this average may be what gives it most of them, so they and the Sommerfeld coefficient are only rough.", "Through its 6 Se, each Li shares edges with 6 Li, 2 Cr and 4 V, and corners with 2 Cr and 4 V. Through its 6 Se, Cr shares edges with 6 Li and 6 V, and corners with 6 Li. Through its 6 Se, V shares edges with 6 Li, 3 Cr and 3 V, and corners with 6 Li.", "The magnetic order is undecided, since the lowest states are too close to rank with confidence.", "It has no gap, as the valence and conduction bands overlap, by at least 0.17 eV."]}, "run_times": {"relaxation_and_ground_state": ["The learned potential PET-OMat, first guess at the structure, which DFT may not use (12 atoms): 9 s on 4 vCPUs (AMD EPYC).", "r²SCAN single point, 2 runs (12 atoms): 19 s (160 k-points, light settings) and 22 s (45 k-points, spin-polarised) on 4 vCPUs (Intel Xeon).", "r²SCAN single point, 25 runs (spin-polarised): from 6 s (12 atoms, 160 k-points, light settings) to 3.4 min (48 atoms, 128 k-points) on 16 vCPUs, summing to 20 min.", "r²SCAN relaxation, 7 runs (spin-polarised): from 17 s (12 atoms, 100 k-points, 6 steps) to 2.5 min (24 atoms, 48 k-points, 6 steps) on 16 vCPUs, summing to 10 min.", "r²SCAN single point with band energies, 6 runs (12 atoms, 8×8×8 k-mesh, spin-polarised): from 26 s (bands at 10 k-points) to 79 s (bands at 42 k-points) on 16 vCPUs, summing to 5.8 min.", "Together these used 9.6 vCPU-hours."]}}